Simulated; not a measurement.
{"formula": "NiCr15O24", "space_group": "R3", "property": "electric field gradients and quadrupole couplings", "method": {"name": "r²SCAN+U (U = 2.4 eV on Ni and 1 eV on Cr)", "program": "our DFT code", "known_error": "In our tests on 74 crystals, none a known magnet or with a U, 83 quadrupole couplings lay typically 10% from the measured ones, but small ones can be far off, and in four salts with nearly degenerate d orbitals Fe's Mössbauer splittings were mostly 1.6 to 3 times too large."}, "notes": ["The gradients are for atoms at rest. Vzz is the tensor's principal value of largest size. A coupling is the size of eQVzz/h, for the isotope's tabulated quadrupole moment Q (Stone, IAEA, INDC(NDS)-0833, 2021). A site's number counts its element's sites in the structure's order.", "The gradient at Ni is less sure than the known error says. In our repeats of gradients over 0.3 × 10²¹ V/m² that passed our other checks, our DFT code's and VASP's sizes differed by over a quarter at 17 of 48 sites of Ni and 12 of 44 of Ir, against 4% of all others.", "The gradients are those of the magnetic state, whose order, uneven filling of the orbitals or slight distortion can give a site a gradient or an asymmetry that the structure's symmetry forbids. Where it makes a site's atoms differ, the largest is given. An NQR line leaves out the hyperfine field of that order, which would split it.", "The remaining notes are on the crystal's structure and ground state.", "r²SCAN+U can choose the wrong magnetic order, or give one to a crystal that really has none."], "caution": "Some of these results are doubtful; see the notes after them.", "structure": {"cell": {"a": 9.925, "c": 13.615}, "sites": [["Ni", "3a", 0, 0, 0.005], ["Cr", "3a", 0, 0, 0.2002], ["Cr", "3a", 0, 0, 0.5073], ["Cr", "3a", 0, 0, 0.7028], ["Cr", "9b", -0.0004, 0.4996, 0.5078], ["Cr", "9b", 0.0005, 0.5001, 0.0076], ["Cr", "9b", 0.002, 0.5013, 0.7027], ["Cr", "9b", 0.1663, 0.8323, 0.5366], ["O", "9b", 0.0029, 0.1567, 0.1071], ["O", "9b", 0.0005, 0.653, 0.1049], ["O", "9b", 0.0015, 0.3475, 0.6054], ["O", "9b", 0.0133, 0.1808, 0.4384], ["O", "9b", 0.0135, 0.8288, 0.938], ["O", "9b", 0.1529, 0.1529, 0.605], ["O", "9b", 0.1672, 0.4862, 0.4387], ["O", "9b", 0.1681, 0.6808, 0.9385]], "relaxed_in": "r²SCAN+U (U = 2.4 eV on Ni and 1 eV on Cr)", "starting_structure": "a calculated one from the Open Quantum Materials Database"}, "values": {"sites": {"Ni": {"Vzz_1e21_V_per_m2": -0.09, "asymmetry": 0.0, "isotope": "61Ni", "quadrupole_coupling_size_MHz": 0.351, "highest_NQR_line_MHz": 0.175}, "Cr1": {"Vzz_1e21_V_per_m2": -0.41, "asymmetry": 0.0, "isotope": "53Cr", "quadrupole_coupling_size_MHz": 1.49, "highest_NQR_line_MHz": 0.747}, "Cr2": {"Vzz_1e21_V_per_m2": 0.03}, "Cr3": {"Vzz_1e21_V_per_m2": 0.03}, "Cr4": {"Vzz_1e21_V_per_m2": -1.04, "asymmetry": 0.24, "isotope": "53Cr", "quadrupole_coupling_size_MHz": 3.76, "highest_NQR_line_MHz": 1.9}, "Cr5": {"Vzz_1e21_V_per_m2": -0.07, "asymmetry": 0.62, "isotope": "53Cr", "quadrupole_coupling_size_MHz": 0.25, "highest_NQR_line_MHz": 0.133}, "Cr6": {"Vzz_1e21_V_per_m2": 0.48, "asymmetry": 0.99, "isotope": "53Cr", "quadrupole_coupling_size_MHz": 1.73, "highest_NQR_line_MHz": 0.993}, "Cr7": {"Vzz_1e21_V_per_m2": 0.68, "asymmetry": 0.57, "isotope": "53Cr", "quadrupole_coupling_size_MHz": 2.48, "highest_NQR_line_MHz": 1.3}, "O1": {"Vzz_1e21_V_per_m2": -3.96, "asymmetry": 0.36, "Vzz_axis": "at 76° to its shortest bond (to Cr)", "isotope": "17O", "quadrupole_coupling_size_MHz": 2.45, "highest_NQR_line_MHz": 0.718}, "O2": {"Vzz_1e21_V_per_m2": -4.04, "asymmetry": 0.33, "Vzz_axis": "at 75° to its shortest bond (to Cr)", "isotope": "17O", "quadrupole_coupling_size_MHz": 2.5, "highest_NQR_line_MHz": 0.736}, "O3": {"Vzz_1e21_V_per_m2": -3.84, "asymmetry": 0.35, "Vzz_axis": "at 74° to its shortest bond (to Cr)", "isotope": "17O", "quadrupole_coupling_size_MHz": 2.37, "highest_NQR_line_MHz": 0.696}, "O4": {"Vzz_1e21_V_per_m2": -4.01, "asymmetry": 0.38, "Vzz_axis": "at 74° to its shortest bond (to Cr)", "isotope": "17O", "quadrupole_coupling_size_MHz": 2.48, "highest_NQR_line_MHz": 0.725}, "O5": {"Vzz_1e21_V_per_m2": -4.68, "asymmetry": 0.35, "Vzz_axis": "at 76° to its shortest bond (to Cr)", "isotope": "17O", "quadrupole_coupling_size_MHz": 2.89, "highest_NQR_line_MHz": 0.848}, "O6": {"Vzz_1e21_V_per_m2": -3.97, "asymmetry": 0.37, "Vzz_axis": "at 75° to its shortest bond (to Cr)", "isotope": "17O", "quadrupole_coupling_size_MHz": 2.46, "highest_NQR_line_MHz": 0.719}, "O7": {"Vzz_1e21_V_per_m2": -3.92, "asymmetry": 0.36, "Vzz_axis": "at 74° to its shortest bond (to Cr)", "isotope": "17O", "quadrupole_coupling_size_MHz": 2.43, "highest_NQR_line_MHz": 0.711}, "O8": {"Vzz_1e21_V_per_m2": -4.24, "asymmetry": 0.35, "Vzz_axis": "at 74° to its shortest bond (to Cr)", "isotope": "17O", "quadrupole_coupling_size_MHz": 2.62, "highest_NQR_line_MHz": 0.768}}}, "ground_state": {"method": "r²SCAN+U", "program": "our DFT code", "energy_above_hull_meV_per_atom": 12, "magnetic_order": "ferrimagnetic"}, "notes_on_the_results": {"notes": ["By Löwdin's projections, O2's p orbital along the axis of Vzz holds 1.74 electrons, and the two across it 1.65 each on average; O5's p orbital along the axis of Vzz holds 1.75 electrons, and the two across it 1.65 each on average; O8's p orbital along the axis of Vzz holds 1.75 electrons, and the two across it 1.65 each on average. These counts move charge from anions to cations, so they compare only between sites with like neighbours, and to about 0.03 electron. In our tests an imbalance of under 0.2 electron followed the gradient poorly.", "At Ni, Cr1, Cr2, Cr3, Cr4, Cr5, Cr6 and Cr7, a coarser mesh of k-points may change the gradient by up to a quarter, or by 0.04 × 10²¹ V/m² where it is small.", "At Cr2 the asymmetry comes out as 0.00, and 53Cr's coupling and highest NQR line as 0.107 and 0.053 MHz. Only Vzz is given as a value, and it shows only that the gradient is near zero, since in a metal so small a one may be mostly the k-mesh's noise.", "At Cr3 the asymmetry comes out as 0.00, and 53Cr's coupling and highest NQR line as 0.122 and 0.061 MHz. Only Vzz is given as a value, and it shows only that the gradient is near zero, since in a metal so small a one may be mostly the k-mesh's noise.", "Where the asymmetry is near 1, Vzz's sign and axis say little.", "The remaining notes are on the crystal's structure and ground state.", "The electrons with a U may settle in several states, and this is the lowest that a search found in this cell.", "The ground state's Fermi level lies less than 0.1 eV below a gap of about 2.7 eV, with 1 hole between them for every 40 atoms. A functional without exact exchange, or a high symmetry, can spread out a carrier that the real crystal traps.", "The crystal comes out as a metal with its U, which suits insulators: a U favours moments, and an order of charges or orbitals that would open a gap can be missed."]}, "run_times": {"this_property": ["Our DFT code, r²SCAN+U single point with electric field gradients, 2 runs (40 atoms, spin-polarised): 2.3 min (162 k-points) and 5.3 min (7×7×7 k-mesh) on 16 vCPUs (AMD EPYC).", "Our DFT code, r²SCAN+U single point (40 atoms, 250 k-points, spin-polarised): 4.2 min on 16 vCPUs (AMD EPYC).", "Together these used 3.1 vCPU-hours."]}}